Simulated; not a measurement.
{"formula": "Zr2Ni", "space_group": "I4/mcm", "property": "magnetic order and moments", "units": {"net spin moment": "μB per formula unit", "spin moment of Ni": "μB"}, "notes": ["An atom's calculated moment is the spin within a sphere whose radius is about 0.4 of its shortest bond. That isn't what is measured: in an ionic crystal it leaves out part of the ion's spin, a tenth in one test. So no difference from a measured moment is worked out.", "The measured volume is a single paper's, mostly at room temperature, and other papers' can differ from it by 1 or 2%.", "A ground state's magnetic order is among collinear orders.", "A ground state's net spin moment is of the spins alone.", "A ground state's spin moment of Ni is of the spin within an atomic sphere.", "A hybrid's magnetic order is among a few collinear orders from r²SCAN's search.", "The starting structure is a measured one from the Crystallography Open Database, with 6 atoms in the primitive cell.", "Each ground state has the lowest of a few collinear magnetic orders, which needn't be the real crystal's.", "A method without structure_from relaxed the crystal itself. Its time sums all of its runs on this crystal, with any search of magnetic orders. A method with structure_from starts from that ground state, whose runs its time leaves out, and so does one with relaxed_again_from, which then relaxes the crystal by its own method. Runs on elements and free atoms, which many crystals share, are mostly left out too. Machines differ, so like runs' times can differ severalfold. K-points are counted before symmetry."], "calculated": {"the local density approximation": [{"method": "LDA", "program": "our DFT code", "values": {"magnetic order": "none", "net spin moment": 0.0, "spin moment of Ni": 0.0}, "volume_above_measured_percent": -7.1, "vCPU_hours": 0.73, "longest_run": "Our DFT code, LDA single point (6 atoms, 7×7×7 k-mesh, spin-polarised, light settings): 76 s on 4 vCPUs (AMD EPYC)"}], "GGAs": [{"method": "BLYP", "program": "our DFT code", "values": {"magnetic order": "none", "net spin moment": 0.0, "spin moment of Ni": 0.0}, "volume_above_measured_percent": 3.8, "vCPU_hours": 0.85, "longest_run": "Our DFT code, BLYP single point (6 atoms, 7×7×7 k-mesh, spin-polarised, light settings): 1.9 min on 4 vCPUs (Intel Xeon)"}, {"method": "PBE", "program": "VASP 6.6.1", "values": {"magnetic order": "none", "net spin moment": 0.0, "spin moment of Ni": 0.0}, "volume_above_measured_percent": -0.1}, {"method": "PBE", "program": "our DFT code", "values": {"magnetic order": "none", "net spin moment": 0.0, "spin moment of Ni": 0.0}, "volume_above_measured_percent": 0.0, "vCPU_hours": 0.94, "longest_run": "Our DFT code, PBE single point (6 atoms, 7×7×7 k-mesh, spin-polarised, light settings): 1.7 min on 4 vCPUs (Intel Xeon)"}, {"method": "PBEsol", "program": "our DFT code", "values": {"magnetic order": "none", "net spin moment": 0.0, "spin moment of Ni": 0.0}, "volume_above_measured_percent": -4.2, "vCPU_hours": 0.77, "longest_run": "Our DFT code, PBEsol single point (12 atoms, 160 k-points, spin-polarised, light settings): 76 s on 4 vCPUs (Intel Xeon)"}, {"method": "PBEsol", "program": "VASP 6.6.1", "values": {"magnetic order": "none", "net spin moment": 0.0, "spin moment of Ni": 0.0}, "volume_above_measured_percent": -4.1}, {"method": "revPBE", "program": "our DFT code", "values": {"magnetic order": "none", "net spin moment": 0.0, "spin moment of Ni": 0.0}, "volume_above_measured_percent": 1.7, "vCPU_hours": 0.78, "longest_run": "Our DFT code, revPBE single point (12 atoms, 160 k-points, spin-polarised, light settings): 2.0 min on 4 vCPUs (Intel Xeon)"}, {"method": "RPBE", "program": "our DFT code", "values": {"magnetic order": "none", "net spin moment": 0.0, "spin moment of Ni": 0.0}, "volume_above_measured_percent": 2.5, "vCPU_hours": 0.86, "longest_run": "Our DFT code, RPBE single point (12 atoms, 160 k-points, spin-polarised, light settings): 1.9 min on 4 vCPUs (Intel Xeon)"}], "GGAs with dispersion forces": [{"method": "BEEF-vdW", "program": "VASP 6.6.1", "values": {"magnetic order": "none", "net spin moment": 0.0, "spin moment of Ni": 0.0}, "volume_above_measured_percent": 0.9}, {"method": "optB86b-vdW", "program": "VASP 6.6.1", "values": {"magnetic order": "none", "net spin moment": 0.0, "spin moment of Ni": 0.0}, "volume_above_measured_percent": -2.7}, {"method": "optB88-vdW", "program": "VASP 6.6.1", "values": {"magnetic order": "none", "net spin moment": 0.0, "spin moment of Ni": 0.0}, "volume_above_measured_percent": -1.1}, {"method": "PBE+D3", "program": "our DFT code", "values": {"magnetic order": "none", "net spin moment": 0.0, "spin moment of Ni": 0.0}, "volume_above_measured_percent": -4.0, "vCPU_hours": 0.97, "longest_run": "Our DFT code, PBE+D3 single point (12 atoms, 160 k-points, spin-polarised, light settings): 2.0 min on 4 vCPUs (Intel Xeon)"}, {"method": "rev-vdW-DF2", "program": "VASP 6.6.1", "values": {"magnetic order": "none", "net spin moment": 0.0, "spin moment of Ni": 0.0}, "volume_above_measured_percent": -2.4}, {"method": "revPBE+D3", "program": "our DFT code", "values": {"magnetic order": "none", "net spin moment": 0.0, "spin moment of Ni": 0.0}, "volume_above_measured_percent": -5.5, "vCPU_hours": 0.75, "longest_run": "Our DFT code, revPBE+D3 single point (12 atoms, 160 k-points, spin-polarised, light settings): 73 s on 4 vCPUs (Intel Xeon)"}, {"method": "rVV10", "program": "VASP 6.6.1", "values": {"magnetic order": "none", "net spin moment": 0.0, "spin moment of Ni": 0.0}, "volume_above_measured_percent": 1.6}, {"method": "vdW-DF-cx", "program": "VASP 6.6.1", "values": {"magnetic order": "none", "net spin moment": 0.0, "spin moment of Ni": 0.0}, "volume_above_measured_percent": -3.7}, {"method": "vdW-DF2", "program": "VASP 6.6.1", "values": {"magnetic order": "none", "net spin moment": 0.0, "spin moment of Ni": 0.0}, "volume_above_measured_percent": 6.2}, {"method": "vdW-DF3-opt2", "program": "VASP 6.6.1", "values": {"magnetic order": "none", "net spin moment": 0.0, "spin moment of Ni": 0.0}, "volume_above_measured_percent": -2.7}], "meta-GGAs": [{"method": "LAK", "program": "VASP 6.6.1", "values": {"magnetic order": "none", "net spin moment": 0.0, "spin moment of Ni": 0.0}, "volume_above_measured_percent": 5.1}, {"method": "MS2", "program": "VASP 6.6.1", "values": {"magnetic order": "none", "net spin moment": 0.0, "spin moment of Ni": 0.0}, "volume_above_measured_percent": -2.2}, {"method": "revTPSS", "program": "VASP 6.6.1", "values": {"magnetic order": "none", "net spin moment": 0.0, "spin moment of Ni": 0.0}, "volume_above_measured_percent": -3.2}, {"method": "r²SCAN", "program": "our DFT code", "values": {"magnetic order": "none", "net spin moment": 0.0, "spin moment of Ni": 0.0}, "volume_above_measured_percent": -0.9, "vCPU_hours": 1.6, "longest_run": "Our DFT code, r²SCAN single point (6 atoms, 7×7×7 k-mesh, spin-polarised, light settings): 3.2 min on 4 vCPUs (Intel Xeon)"}, {"method": "r²SCAN", "program": "VASP 6.6.1", "values": {"magnetic order": "none", "net spin moment": 0.0, "spin moment of Ni": 0.0}, "volume_above_measured_percent": -0.9}, {"method": "r²SCAN", "program": "ABINIT 10.8.3", "values": {"magnetic order": "none", "net spin moment": 0.0, "spin moment of Ni": 0.0}, "volume_above_measured_percent": -0.8}, {"method": "r²SCAN+D3", "program": "our DFT code", "values": {"magnetic order": "none", "net spin moment": 0.0, "spin moment of Ni": 0.0}, "volume_above_measured_percent": -2.6, "vCPU_hours": 1.6, "longest_run": "Our DFT code, r²SCAN+D3 single point (12 atoms, 160 k-points, spin-polarised, light settings): 3.4 min on 4 vCPUs (AMD EPYC)"}, {"method": "r²SCAN+D4", "program": "our DFT code", "values": {"magnetic order": "none", "net spin moment": 0.0, "spin moment of Ni": 0.0}, "volume_above_measured_percent": -1.4, "vCPU_hours": 1.6, "longest_run": "Our DFT code, r²SCAN+D4 single point (12 atoms, 160 k-points, spin-polarised, light settings): 3.4 min on 4 vCPUs (Intel Xeon)"}, {"method": "r²SCAN+rVV10", "program": "our DFT code", "values": {"magnetic order": "none", "net spin moment": 0.0, "spin moment of Ni": 0.0}, "volume_above_measured_percent": -1.9, "vCPU_hours": 1.4, "longest_run": "Our DFT code, r²SCAN+rVV10 single point (6 atoms, 7×7×7 k-mesh, spin-polarised, light settings): 2.6 min on 4 vCPUs (Intel Xeon)"}, {"method": "r²SCAN-L", "program": "VASP 6.6.1", "caution": "Some of these results are doubtful; see the notes after them.", "values": {"magnetic order": "none", "net spin moment": 0.0, "spin moment of Ni": 0.0}, "volume_above_measured_percent": 0.0, "notes_on_the_results": {"notes": ["No lower state came from starting with parallel or opposed spins. But a rougher run with a net moment of 1 μB held in the primitive cell lay 55 meV per atom lower, so a state with moments probably lies lower."]}}], "hybrid functionals": [{"method": "B3LYP", "program": "our DFT code", "values": {"magnetic order": "none", "net spin moment": 0.0, "spin moment of Ni": 0.0}, "volume_above_measured_percent": 1.8, "vCPU_hours": 2.9, "longest_run": "Our DFT code, r²SCAN single point (6 atoms, 7×7×7 k-mesh, spin-polarised, light settings): 3.2 min on 4 vCPUs (Intel Xeon)"}, {"method": "HSE06", "program": "our DFT code", "qualified_as": {"magnetic order": "its energy against the other sort of order wasn't established"}, "values": {"magnetic order": "ferromagnetic", "net spin moment": 0.09, "spin moment of Ni": 0.24}, "volume_above_measured_percent": -0.6, "vCPU_hours": 6.5, "longest_run": "Our DFT code, HSE06 single point (6 atoms, 5×5×5 k-mesh, spin-polarised): 6.3 min on 16 vCPUs (AMD EPYC)"}, {"method": "HSE06+D3", "program": "our DFT code", "values": {"magnetic order": "none", "net spin moment": 0.0, "spin moment of Ni": 0.0}, "volume_above_measured_percent": -6.5, "vCPU_hours": 7.2, "longest_run": "Our DFT code, HSE06+D3 relaxation (6 atoms, 5×5×5 k-mesh, spin-polarised, 7 steps): 13 min on 16 vCPUs (AMD EPYC)"}, {"method": "HSEsol", "program": "our DFT code", "values": {"magnetic order": "none", "net spin moment": 0.0, "spin moment of Ni": 0.0}, "volume_above_measured_percent": -3.9, "vCPU_hours": 7.7, "longest_run": "Our DFT code, HSEsol relaxation (6 atoms, 5×5×5 k-mesh, spin-polarised, 6 steps): 11 min on 16 vCPUs (AMD EPYC)"}, {"method": "PBE0", "program": "our DFT code", "values": {"magnetic order": "none", "net spin moment": 0.0, "spin moment of Ni": 0.0}, "volume_above_measured_percent": -1.2, "vCPU_hours": 3.5, "longest_run": "Our DFT code, PBE0 relaxation (6 atoms, 5×5×5 k-mesh, 5 steps): 3.6 min on 16 vCPUs (AMD EPYC)"}, {"method": "r²SCAN0", "program": "our DFT code", "qualified_as": {"magnetic order": "its energy against the other sort of order wasn't established"}, "values": {"magnetic order": "ferrimagnetic", "net spin moment": 0.1, "spin moment of Ni": 0.47}, "volume_above_measured_percent": 0.6, "vCPU_hours": 8.9, "longest_run": "Our DFT code, r²SCAN0 relaxation (6 atoms, 5×5×5 k-mesh, spin-polarised, 6 steps): 12 min on 16 vCPUs (AMD EPYC)"}, {"method": "r²SCANh", "program": "our DFT code", "values": {"magnetic order": "none", "net spin moment": 0.0, "spin moment of Ni": 0.0}, "volume_above_measured_percent": -1.0, "vCPU_hours": 3.7, "longest_run": "Our DFT code, r²SCANh relaxation (6 atoms, 5×5×5 k-mesh, 6 steps): 3.5 min on 16 vCPUs (AMD EPYC)"}]}, "without_a_value": [{"methods": ["PBE+U in our DFT code"], "why": "Our set-up doesn't run it: PBE+U's Hubbard U and elements' energies were fitted to oxides, and don't hold in an alloy."}, {"methods": ["AM05 in VASP", "OFR2 in VASP"], "why": "It gave no result. The electrons did not reach self-consistency."}, {"methods": ["SCAN in VASP"], "why": "Our set-up doesn't run it."}]}